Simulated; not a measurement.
{"formula": "La3Zr2TaN6", "space_group": "C2/m", "property": "optical response and colour of a metal", "method": {"name": "r²SCAN", "program": "dft", "known_error": "In our tests on 21 metals, its reflectance near 633 nm missed the measured one by 4 percentage points in the median, but by 19 to 28 in copper, TiN and AuAl₂, and in an earlier test by 38 in VN."}, "notes": ["The spectrum is that of independent particles, without local fields or spin–orbit coupling. The free electrons' damping isn't calculated, but taken as 0.1 eV. The transitions between bands are smeared by 0.1 eV, and their lifetimes, which would smooth peaks and dips, are left out.", "A reflectance is a flat surface's at normal incidence, and the colour is that of its mirror reflection in daylight. They and ε are means over polarisations. The film is free-standing and has that mean ε, and the sunlight is AM1.5G. The sphere is far smaller than the wavelength, and a value for a range is a mean over photon energy. The dip is the lowest clear local minimum from 390 to 750 nm, and its place is only rough.", "r²SCAN misplaces the f levels of La, so the transitions from or to them are unreliable.", "The lowest plasmon is taken as the first energy at which ε₁ rises through zero with an ε₂ under 2, or under 5 if that zero is sharp. The strongest peak of energy loss can lie far higher. Over 8 eV ε₁ often grazes zero, so the plasmon can be many eV wide, and another zero could have counted. Its energy hasn't been tested against measurement."], "values": {"unscreened_plasma_energy_of_free_electrons_eV": 4.92, "least_unscreened_plasma_energy_over_polarisations_eV": 4.7, "polarisation_of_plasmon_and_onset": "none, as they are those of the mean ε", "lowest_plasmon_eV": 13.66, "interband_onset_eV": null, "reflectance_percent": {"450 nm": 13, "550 nm": 27, "633 nm": 69, "650 nm": 71}, "permittivity_at_633_nm": {"ε1": -4.5, "ε2": 2.9}, "dip_in_reflectance": {"wavelength_nm": 480, "reflectance_percent": 12}, "interband_ε2": {"0.5 eV": 67, "0.75 eV": 27, "1 eV": 19, "1.25 eV": 14, "1.5 eV": 6.5, "2 eV": 2.4, "3 eV": 3.0, "5 eV": 6.0}, "plasmonic_quality_−ε1/ε2_at_633_nm": 1.6, "colour_CIELAB": {"L*": 66, "a*": 32, "b*": 37, "C*": 49}, "sunlight_absorbed_by_an_opaque_piece_percent": 40, "daylight_through_a_10_nm_film_percent": 77, "width_of_hyperbolic_range_eV": 0.0, "absorption_of_a_small_sphere_in_water_um2_per_um3": {"400 to 700 nm": 33, "700 to 1350 nm": 6.2}, "mean_interband_ε2_from_800_to_2500_nm": 23}, "structure": {"cell": {"a": 5.768, "b": 9.985, "c": 6.209, "beta": 108.06}, "sites": [["La", "2a", 0, 0, 0], ["La", "4g", 0, 0.3325, 0], ["Zr", "4h", 0, 0.1667, 0.5], ["Ta", "2d", 0, 0.5, 0.5], ["N", "4i", 0.2454, 0, 0.6984], ["N", "8j", 0.2258, 0.3396, 0.6964]], "relaxed_in": "r²SCAN", "starting_structure": "a calculated one from the Alexandria database"}, "ground_state": {"method": "r²SCAN", "program": "dft", "energy_above_hull_meV_per_atom": 33, "magnetic_order": "none"}, "notes_on_the_results": {"notes": ["The free electrons' plasma energy is 4.92 eV (5.1 at 3° from a, 5.0 along b and 4.7 nearly perpendicular to the ab plane). The mean ε₁ first rises through zero at 2.31 eV, but with an ε₂ of 2.2 that is too damped to count as a plasmon. With such a loss a zero counts only if its width is under a fifth of its energy, and this one's width is 0.47 eV. The lowest zero that is sharp, or has little loss, is the plasmon at 13.66 eV.", "The mean ε₂ of the transitions between bands is already over 1 at 0.3 eV, the lowest energy that is looked at, so no onset is given. A clear window, in which it stays under 1 just above the plasmon, is looked for only where the plasmon lies under 5 eV.", "At 633 nm, by axis, ε is −5.0 + 3.7i along a, −5.0 + 3.8i along b and −3.5 + 1.1i perpendicular to the ab plane. Depending on the polarisation, the reflectance runs from 64 to 78%, a contrast of 13 points by the unrounded values.", "Between 0.5 and 5 eV, a small sphere of it in water absorbs with its most prominent peak at 1.97 eV, where its cross-section for each volume is 97 μm² per μm³ and ε is −3.3 + 1.1i for the polarisation that absorbs most. The sphere's plasmon needs ε₁ near −3.5 and a small ε₂.", "From 2.25 eV to 2.32 eV, ε₁ is negative for one polarisation and positive for another. But to count as hyperbolic it has to be larger in size than ε₂ in both, and no such range is 0.05 eV wide. Within that stretch it comes nearest at 2.29 eV, where ε is −0.43 + 2.5i at 4° from a and 0.29 + 1.6i nearly perpendicular to the ab plane."]}, "run_times": {"this_property": ["r²SCAN single point with independent-particle optics (12 atoms, 360 k-points, 180-point k-mesh for the optics, 155 bands, k·p interpolation between the k-points): 54 s on 16 vCPUs (AMD EPYC)."]}}